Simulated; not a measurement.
{"formula": "NiPdS2", "space_group": "P-4m2", "property": "relaxed structure and formation energy", "method": {"name": "r²SCAN", "program": "dft", "known_error": "On compounds other than oxides and halides in our tests, it missed measured formation enthalpies by 0.06 eV per atom and volumes by 1.6% on average. Its competing phases and elements may have used any of our builds. Put on one zero, their energies agreed within 0.13 meV per atom in nine of ten, but about one magnetic run in fifty ended in another state."}, "notes": ["A learned potential took the relaxation's first steps, and DFT finished it. No distortion of lower symmetry was looked for, except any that an order of spins or orbitals brings, so the crystal may be unstable against one.", "The hull is built from a list of measured and predicted phases of these elements, in the same method. Most of those were relaxed by a learned potential and then loosely by DFT, which in a few left the potential's cell as it was.", "In our tests the cohesive energies of 22 transition metals missed by 0.4 eV per atom on average, and a compound carries its elements' errors in proportion.", "A label such as S1 counts that element's sites, in the structure's order.", "Our list of phases has no other structure of this formula, so none was compared."], "caution": "Some of these results are doubtful; see the notes after them.", "structure": {"cell": {"a": 3.379, "c": 12.022}, "sites": [["Ni", "2g", 0, 0.5, 0.118], ["Pd", "2g", 0, 0.5, 0.6319], ["S", "1a", 0, 0, 0], ["S", "1d", 0, 0, 0.5], ["S", "2e", 0, 0, 0.2349]], "relaxed_in": "r²SCAN", "before_relaxation": {"source": "a calculated one, made by putting other elements into a structure from the Materials Project or the Crystallography Open Database and relaxing it with the learned potential PET-OMat", "space_group": "P-4m2", "cell": {"a": 3.425, "c": 11.957}, "sites": [["Ni", "2g", 0, 0.5, 0.1173], ["Pd", "2g", 0, 0.5, 0.6323], ["S", "1a", 0, 0, 0], ["S", "1d", 0, 0, 0.5], ["S", "2e", 0, 0, 0.2344]]}}, "values": {"formation_energy_eV_per_atom": -0.441, "energy_above_hull_meV_per_atom": 42, "cohesive_energy_eV_per_atom": 4.11, "band_gap_eV": 0.0, "states_at_fermi_level_per_eV_per_atom": 0.12, "unenhanced_sommerfeld_coefficient_mJ_per_K2_per_mol_of_atoms": 0.29, "density_g_per_cm3": 5.55, "volume_Å3_per_atom": 17.16, "magnetic_order": "none", "dimensions_of_bonding": 3, "is_polar": false, "nearest_neighbours_Å": {"Ni–S": 2.2, "Pd–S": 2.32}, "neighbours": {"Ni": "4 S (2 at 2.20 and 2 at 2.21 Å) [NiS₄ square, angles 80 to 101°]", "Pd": "4 S (2 at 2.32 and 2 at 2.33 Å) [PdS₄ square, angles 87 to 94°]", "S1": "4 Ni at 2.21 Å", "S2": "4 Pd at 2.32 Å", "S3": "2 Ni at 2.20 Å and 2 Pd at 2.33 Å"}, "shortest_distances_of_other_pairs_Å": {"Ni–Ni": 3.38, "Pd–Pd": 3.38, "Ni–Pd": 3.84}, "lowest_mixture_of_other_formulas": [{"formula": "NiPd3S4", "space_group": "P4_2/m", "share_of_atoms": 0.667, "formation_energy_eV_per_atom": -0.482, "structure_is_from": "our own calculations"}, {"formula": "NiS", "space_group": "P6_3/mmc", "share_of_atoms": 0.333, "formation_energy_eV_per_atom": -0.486}], "energy_above_that_mixture_meV_per_atom": 42}, "notes_on_the_results": {"notes": ["The states at the Fermi level are averaged over about 0.1 eV. Its bands overlap so little that this average may be what gives it most of them, so they and the Sommerfeld coefficient are only rough.", "Through its 4 S, Ni shares edges with 2 Ni, and corners with 4 Ni (Ni–S–Ni 114°) and 4 Pd. Through its 4 S, Pd shares edges with 2 Pd, and corners with 4 Ni and 4 Pd (Pd–S–Pd 118°).", "The formation energy is relative to ferromagnetic fcc Ni, fcc Pd (ferromagnetic in r²SCAN, unlike the real metal; the moments lower that metal by about 10 meV per Pd atom) and orthorhombic S₈.", "No lower state came from starting with parallel or opposed spins.", "Any gap is under 0.05 eV, as the valence and conduction bands touch or nearly do.", "Its bands, in r²SCAN, touch or overlap only slightly, and that functional can close a real gap."]}, "run_times": {"relaxation_and_ground_state": ["r²SCAN single point, 7 runs: from 11 s (8 atoms, 64 k-points, spin-polarised) to 37 s (16 atoms, 128 k-points, spin-polarised, light settings) on 4 vCPUs (AMD EPYC), summing to 2.4 min.", "r²SCAN single point, 2 runs (16 atoms, 128 k-points, spin-polarised, light settings): 17 to 22 s each on 16 vCPUs (AMD EPYC).", "r²SCAN relaxation (8 atoms, 288 k-points, 5 steps): 18 s on 4 vCPUs (AMD EPYC).", "r²SCAN single point with band energies, 3 runs (8 atoms, 324 k-points): from 12 s (bands at 10 k-points) to 22 s (bands at 175 k-points) on 4 vCPUs (AMD EPYC), summing to 49 s.", "r²SCAN single point with band energies (8 atoms, 324 k-points, bands at 481 k-points): 20 s on 16 vCPUs (AMD EPYC).", "Together these used 30 vCPU-minutes."]}}